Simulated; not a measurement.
{"formula": "La6Sn3O2", "space_group": "I4/mmm", "property": "orbital make-up of the electronic states", "method": {"name": "r²SCAN, with Löwdin's projections of the states", "program": "our DFT code", "known_error": "In our tests on 61 crystals, our DFT code and VASP agreed within 0.05 eV on a centre and 1 point on a share nine times in ten, but another choice of orbitals often changes a share by 10 to 60% of itself, and typically moves a centre by 0.1 eV, or by 0.3 for an early metal's d and 0.7 for a metal's p."}, "notes": ["Our DFT code projects the states on free atoms' orbitals, made orthogonal by Löwdin's method, and our own script averages over energy, so counts and shares are approximate.", "A shell's centre is the mean energy of the middle 80% of its filled states, over all its element's atoms, and its marks are the means around their 10% and 90% points. Its count includes its share of the bonds, so a formally empty shell has one too.", "What a shell has below the lowest energy that is counted, as in the 2s bands of N, O and F, is left out, so its count can be short.", "Energies are from the Fermi level, and states are counted down to −12 eV, or −17 for Sn 5s. A shell may have gaps between its marks, so its centre is a mean and needn't be a level. Weight in a distant band can pull a mark far out, and the centre too.", "Densities of states are of both spins, and are converged to about 5%, except beside narrow peaks and in dips. Those at the Fermi level are averaged over about 0.1 eV, so beside a steep edge they take in its tail.", "The rest of the states lies in shells that aren't named, such as most elements' outer s, or in no orbital, as between the atoms. Most metals' empty p shells aren't projected on, so their neighbours' counts and shares take in part of that weight.", "The d shell of La is wide enough to take in part of the neighbours' states, so its weight in the filled states and at the Fermi level can be too high.", "The f shell of La is empty in the free atom, so its count is mixed in from other states, and its weight in the filled states and at the Fermi level depends much on the projection.", "These states are calculated without spin–orbit coupling, which would split Sn 5p."], "values": {"filled_shells": {"La 5d": {"electrons_per_atom": 1.8, "centre_eV": -2.29, "lower_mark_eV": -6.3, "upper_mark_eV": -0.4}, "La 4f": {"electrons_per_atom": 0.2, "centre_eV": -2.16, "lower_mark_eV": -5.5, "upper_mark_eV": -0.2}, "Sn 5s": {"electrons_per_atom": 1.4, "centre_eV": -6.93, "lower_mark_eV": -7.3, "upper_mark_eV": -6.2}, "Sn 5p": {"electrons_per_atom": 3.1, "centre_eV": -1.53, "lower_mark_eV": -2.4, "upper_mark_eV": -0.8}, "O 2p": {"electrons_per_atom": 4.7, "centre_eV": -5.14, "lower_mark_eV": -5.7, "upper_mark_eV": -4.7}}, "states_at_the_fermi_level_per_eV_per_atom": 0.49, "mean_states_per_eV_per_atom_in_ranges_from_the_fermi_level": {"−1.5 to 0 eV": 0.65, "−0.3 to 0 eV": 0.46, "0 to 0.3 eV": 0.49, "0 to 1.5 eV": 1.02}, "shares_at_the_fermi_level_percent": {"La 5d": 74, "Sn 5p": 12, "La 4f": 9, "O 2p": 1, "the rest": 4}, "states_at_the_fermi_level_per_eV_per_atom_of_its_element": {"La 5d": 0.66, "La 4f": 0.08, "Sn 5s": 0.003, "Sn 5p": 0.22, "O 2p": 0.031}}, "structure": {"cell": {"a": 4.927, "c": 26.526}, "sites": [["La", "4e", 0, 0, 0.3046], ["La", "8g", 0, 0.5, 0.0818], ["Sn", "2a", 0, 0, 0], ["Sn", "4e", 0, 0, 0.1764], ["O", "4e", 0, 0, 0.3963]], "relaxed_in": "r²SCAN", "starting_structure": "a calculated one from the Alexandria database"}, "ground_state": {"method": "r²SCAN", "program": "our DFT code", "energy_above_hull_meV_per_atom": 28, "magnetic_order": "none"}, "notes_on_the_results": {"notes": ["Within 1.5 eV of the Fermi level the density of states, per eV and atom and averaged over about 0.1 eV, is highest (2.98) at the upper end of that range. Within 1.5 eV of the Fermi level it is lowest (0.17) at −0.50 eV."]}, "run_times": {"this_property": ["Our DFT code, r²SCAN single point with density of states (11 atoms, 8×8×8 k-mesh, 14×14×14 k-mesh for the density of states): 46 s on 16 vCPUs (AMD EPYC)."]}}